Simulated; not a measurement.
{"formula": "NbZnGa", "space_group": "P4/nmm", "property": "plasma frequency and Fermi velocity", "method": {"name": "r²SCAN", "program": "The DFT code and BoltzTraP2 26.3.1", "known_error": "In our tests on 28 metals, its plasma frequencies missed the measured ones by 13% in the median and were mostly too high, most of all in the magnets Fe and FeSn, at 1.7 and 2.6 times the measured."}, "notes": ["BoltzTraP2 interpolated the bands from 1274 irreducible k-points. The sums over the Fermi surface are at 300 K, without spin–orbit coupling. The plasma frequency is Drude's, unscreened. All electrons are taken to have one mean free path λ, which isn't calculated. Correlations that make electrons heavier are left out."], "values": {"plasma_frequency_eV": 2.72, "rms_fermi_velocity_1e5_m_per_s": 5.0, "resistivity_times_mean_free_path_1e-16_ohm_m2": 36.4, "lowest_plasma_frequency_eV": 2.59, "highest_plasma_frequency_eV": 2.96, "resistivity_times_mean_free_path_along_best_axis_1e-16_ohm_m2": 31.7, "resistivity_times_mean_free_path_along_worst_axis_1e-16_ohm_m2": 39.3}, "structure": {"origin_choice": 2, "cell": {"a": 3.692, "c": 6.832}, "sites": [["Nb", "2c", 0.25, 0.25, 0.3574], ["Zn", "2a", 0.75, 0.25, 0], ["Ga", "2c", 0.25, 0.25, 0.7397]], "relaxed_in": "r²SCAN", "starting_structure": "a calculated one from the Alexandria database"}, "ground_state": {"method": "r²SCAN", "program": "dft", "energy_above_hull_meV_per_atom": 89, "magnetic_order": "none"}, "notes_on_the_results": {"notes": ["The plasma frequency is 2.59 eV in the ab plane and 2.96 along c, with a root mean square of 2.72. On their own k-mesh, these sums have 0.18 states per eV and atom at the Fermi level.", "The resistivity times λ is 39.3 × 10⁻¹⁶ Ω m² in the ab plane and 31.7 along c, with a harmonic mean of 36.4.", "The remaining notes are on the crystal's structure and ground state.", "Another structure of this formula, one built by analogy with a form of NbZnAl, in space group Amm2, lies 74 meV per atom below the crystal."]}, "run_times": {"this_property": ["r²SCAN single point with band energies, 5 runs (6 atoms, 486 k-points): from 13 s (bands at 90 k-points) to 42 s (bands at 320 k-points) on 4 vCPUs (Intel Xeon), summing to 2.3 min.", "r²SCAN single point with band energies, 2 runs (6 atoms, 486 k-points): 7 s (bands at 500 k-points) and 11 s (bands at 1,274 k-points) on 16 vCPUs (Intel Xeon).", "BoltzTraP2, band interpolation and Boltzmann transport, 4 runs (6 atoms, 5 bands): from 4 s (90 irreducible k-points) to 13 s (1,274 irreducible k-points) on 4 vCPUs (Intel Xeon), summing to 26 s.", "Together these used 16 vCPU-minutes."]}}